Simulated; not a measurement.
{"formula": "CrGeSe3", "space_group": "P2_1/m", "property": "effective masses", "method": {"name": "r²SCAN+rVV10 without spin–orbit coupling or phonons, as the bare bands' conductivity masses, averaged over each edge's carriers at 300 K", "program": "The DFT code and BoltzTraP2 26.3.1", "known_error": "Our tests don't cover masses that fail their checks, or that are from a gap under 0.1 eV."}, "notes": ["Carrier masses, by BoltzTraP2 on the DFT code's bands in r²SCAN+rVV10 without spin–orbit coupling, whose gap is 0.07 eV. They are averaged over the carriers in all of a band edge's valleys at 300 K, with one relaxation time. The figures in these notes are only a guide, and aren't given as values.", "The remaining notes are on the crystal's structure and ground state.", "A non-collinear magnetic order, of which none was calculated, may be lower.", "r²SCAN+rVV10 can choose the wrong magnetic order, or give one to a crystal that really has none."], "caution": "Some of these results are doubtful; see the notes after them.", "structure": {"cell": {"a": 6.459, "b": 3.677, "c": 9.158, "beta": 88.84}, "sites": [["Cr", "2e", 0.0762, 0.25, 0.3354], ["Ge", "2e", 0.4308, 0.25, 0.7025], ["Se", "2e", 0.0797, 0.25, 0.8146], ["Se", "2e", 0.3914, 0.25, 0.166], ["Se", "2e", 0.7608, 0.25, 0.5105]], "relaxed_in": "r²SCAN+rVV10", "starting_structure": "a calculated one from the Alexandria database"}, "values": {"electron_mass_mₑ": null, "hole_mass_mₑ": null}, "ground_state": {"method": "r²SCAN+rVV10", "program": "dft", "energy_above_hull_meV_per_atom": 47, "magnetic_order": "antiferromagnetic"}, "notes_on_the_results": {"notes": ["Electrons: 1.64 mₑ along b, 1.67 at 6° from the normal to the bc plane and 6.26 at 6° from c, with a harmonic mean of 2.19. Within the layers the mass runs from 1.64 mₑ along b to 1.69 along a, with a harmonic mean of 1.67. Their density-of-states mass, with all bands and valleys, is 3.06 mₑ. At the edge's own wavevector, the next band of its spin lies 0.08 eV higher. Among the states within 0.1 eV of the edge, that vertical distance falls to zero.", "Holes: 0.67 mₑ at 26° from a, 1.45 along b and 3.06 at 8° from [10−1], with a harmonic mean of 1.20. Within the layers the mass runs from 0.80 mₑ along a to 1.45 along b, with a harmonic mean of 1.03. Their density-of-states mass, with all bands and valleys, is 1.88 mₑ. At the edge's own wavevector, the next band of its spin lies 0.28 eV lower. Among the states within 0.1 eV of the edge, that vertical distance falls to about 0.06 eV.", "The magnetic cell is twice as large as the crystal's primitive cell. That folds the bands, so the next band can be the same one, brought from another wavevector.", "With a gap under 0.1 eV the masses are unsure, since a slight error in the levels could close it, or change a light mass greatly.", "The remaining notes are on the crystal's structure and ground state.", "The crystal lies 47 meV per atom above another structure of this formula, one built by analogy with a form of CrGeTe₃, in space group R-3.", "Against the structure on which the magnetic orders were first compared, the lowest one's relaxation strains the crystal by up to 1.7% and shifts atoms by up to 0.09 Å.", "Calculated moments can open a gap as narrow as this crystal's in one that is really a metal, as r²SCAN's do in TaSe₂, though a real gap may also be wider."]}, "run_times": {"this_property": ["r²SCAN+rVV10 single point with band energies, 7 runs (20 atoms, 200 k-points, spin-polarised): from 34 s (bands at 2 k-points) to 2.6 min (bands at 320 k-points) on 16 vCPUs (AMD EPYC), summing to 12 min.", "BoltzTraP2, band interpolation and Boltzmann transport (20 atoms, 10 bands, 595 irreducible k-points): 27 s on 4 vCPUs (AMD EPYC).", "Together these used 3.2 vCPU-hours."]}}